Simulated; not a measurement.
{"material": "Pnma GeSe(100) on P4₁2₁2 TeO₂(100)", "family": "junctions of semiconductors and insulators", "design": {"substrate": "TeO2", "film": "GeSe", "fit": 1}, "method": "One abrupt interface between two stoichiometric slabs in vacuum, at 0 K, with the film strained to the substrate. Indices are on the axes of each space group's standard setting. Each crystal was relaxed beforehand in r²SCAN+rVV10 in VASP. The learned potential PET-MAD ranked its faces and endings, and with D3 chose the arrangement, and but for magnetic metals and some other magnets set the film's thinning and inner displacements and each slab's far face, which DFT holds as they are. r²SCAN+rVV10 in our DFT code (PAW, 480 eV, dipole correction) relaxed up to 6 Å on each side of the interface, and the same atoms of each slab alone, for up to three pairs of endings. The values are those of the pair with the highest work of separation less the cost of its two cuts, which is the potential's less what the bare slabs gain in DFT. Band edges are those of the unstrained bulk crystals in HSE06, plus any spin–orbit shift from r²SCAN in VASP, lined up by the atoms' potentials in each slab's middle, and followed to the interface along any field there.", "check_against_measurements": {"summary": "The valence offsets were compared with published measurements on 103 pairs, whatever face was measured, and the conduction offsets on 40, many of them derived from measured gaps. They were 0.91 and 0.93 eV off (root mean square). Half of the valence offsets were within 0.38 eV, but 19 missed by over 1 eV, and the worst by 3.9 eV. Sorted afterwards, those with a face that is said to be made neutral by a partly filled plane, or with a warning of a field, did no better than predicting no change, and those with a gap of over 6 eV were about 1.2 eV off. The work and the dipole are unchecked. About a fifth of the library was added after this comparison: most of its magnets, ordered alloys and semimetals, every crystal of over 24 atoms, and those with Pr, Nd or a noble gas.", "properties": {"valence offset": {"bar": "missed, with a mean error in a change of 0.92 eV, against a bar of 0.35 and 1.76 for predicting no change", "least_change_taken_as_resolved": "0.95 eV"}, "conduction offset": {"bar": "missed, with a mean error in a change of 0.70 eV, against a bar of 0.35 and 1.42 for predicting no change", "least_change_taken_as_resolved": "0.95 eV"}}}, "warnings": ["Nothing tests how far the two crystals would react in time, or whether this interface could be grown. Other faces, endings or oxygen contents can give very different values."], "caution": "Some of these results are doubtful; see the notes after them.", "substrate": {"formula": "TeO2", "space_group": "P4_12_12", "lattice_lengths_A": [4.776, 4.776, 7.6], "face": "(100)", "cells_in_the_ending": 1, "outer_planes_before_relaxing": "Te, O at 0.5 Å, O₂ at 1.1 Å, O at 1.6 Å (the cut goes through a plane of Te₂, and leaves it partly filled, with Te)", "on_the_relaxed_bare_face": "each element's outermost atom lies at a depth of 0.0 Å for Te and 0.2 Å for O", "hse06_gap_eV": 4.13, "r2scan_rvv10_gap_without_spin_orbit_coupling_eV": 3.46, "spin_orbit_coupling_included": true, "bare_ionisation_energy_eV": 6.53, "bare_electron_affinity_eV": 2.4}, "film": {"formula": "GeSe", "space_group": "Pnma", "lattice_lengths_A": [10.904, 3.785, 4.571], "face": "(100)", "cells_in_the_ending": 1, "outer_planes_before_relaxing": "GeSe, GeSe at 2.6 Å", "on_the_relaxed_bare_face": "each element's outermost atom lies at a depth of 0.0 Å for Ge and 0.2 Å for Se", "note": "The lattice lengths are the unstrained crystal's, and the bare levels the strained film's.", "hse06_gap_eV": 1.33, "r2scan_rvv10_gap_without_spin_orbit_coupling_eV": 1.04, "spin_orbit_coupling_included": true, "bare_ionisation_energy_eV": 5.03, "bare_electron_affinity_eV": 3.7}, "fit": "2 cells of GeSe(100) on 1 of TeO₂(100), with [001] along [010], in 36.3 Å² and 88 atoms; the film is strained by +4.5% and +0.4% in the plane and −1.4% along its normal", "values": {"valence_offset_eV": 2.35, "conduction_offset_eV": -0.44, "work_of_separation_J_per_m2": 0.61, "shortest_distance_across_A": 1.9, "interface_dipole_eV": 0.85, "alignment": "straddling (type I), with the lower conduction edge in GeSe and the higher valence edge in GeSe"}, "standard_errors": {}, "definitions": {"valence_offset_eV": "The film's valence edge less the substrate's.", "conduction_offset_eV": "The film's conduction edge less the substrate's.", "work_of_separation_J_per_m2": "The energy to part the interface into two relaxed slabs, with the film still strained.", "shortest_distance_across_A": "The shortest distance between an atom of the substrate and one of the film.", "interface_dipole_eV": "How far joining raises the film's levels against the substrate's, from where a common vacuum level puts them."}, "search": ["the learned potential PET-MAD, with D3's dispersion, relaxed 32 placings, and has a work of separation of 0.55 J/m² for this one", "TeO₂ ends, before relaxing and in one cell of its face, in Te, O at 0.5 Å, O₂ at 1.1 Å, O at 1.6 Å (the cut goes through a plane of Te₂, and leaves it partly filled, with Te)", "GeSe ends, before relaxing and in one cell of its face, in GeSe, GeSe at 2.6 Å"], "other_endings": [], "bonding": "shortest distance across 1.90 Å (Ge–O, the film's atom first); contacts within 1.17 times their covalent radii and 0.7 Å of both atoms' shortest: Ge–O 5.5 per nm² at 1.90–1.95 Å, Ge–Te 2.8 per nm² at 2.75 Å", "structure": {"cell_A": [[4.776, 0.0, 0.0], [0.0, 7.6, 0.0], [0.0, 0.0, 60.48]], "symbols": "Te O O O O Te Te O O O O Te Te O O O O Te Te O O O O Te Te O O O O Te Te O O O O Te Te O O O O Te Te O O O O Te Ge Se Se Ge Ge Se Se Ge Ge Se Se Ge Ge Se Se Ge Ge Se Se Ge Ge Se Se Ge Ge Se Se Ge Ge Se Se Ge Ge Se Se Ge Ge Se Se Ge", "substrate_atoms": 48, "positions_from_the_learned_potential_A": [[4.68, 7.51, 7.72], [3.18, 6.4, 7.89], [1.65, 4.14, 8.69], [4.06, 1.51, 8.46], [0.88, 6.99, 9.28], [2.24, 5.55, 9.68], [2.48, 2.03, 9.93], [3.62, 3.41, 10.51], [0.72, 5.25, 11.11], [3.12, 0.58, 11.02], [1.24, 2.41, 11.57], [0.12, 3.82, 12.18], [4.64, 0.01, 12.34], [3.52, 6.19, 12.89], [1.73, 4.29, 13.44], [4.12, 1.41, 13.52], [1.16, 7.11, 14.01], [2.28, 5.7, 14.56], [2.5, 1.9, 14.78], [3.62, 3.31, 15.33], [0.66, 5.21, 15.83], [3.04, 0.49, 15.9], [1.23, 2.39, 16.4], [0.11, 3.8, 16.95], [4.67, 0.0, 17.17], [3.54, 6.19, 17.72], [1.73, 4.29, 18.21], [4.12, 1.41, 18.29], [1.16, 7.11, 18.79], [2.28, 5.7, 19.34], [2.5, 1.9, 19.56], [3.62, 3.31, 20.1], [0.66, 5.21, 20.6], [3.04, 0.49, 20.68], [1.25, 2.4, 21.23], [0.08, 3.81, 21.74], [4.67, 7.54, 21.96], [3.55, 6.1, 22.43], [1.62, 4.32, 23.09], [4.06, 1.3, 23.18], [1.17, 7.09, 23.57], [2.3, 5.69, 24.19], [2.48, 1.96, 24.24], [3.54, 3.4, 24.79], [0.96, 5.32, 25.69], [2.85, 0.68, 25.65], [1.09, 2.43, 26.13], [0.05, 3.98, 26.75], [3.88, 6.03, 52.76], [0.81, 4.13, 52.51], [3.21, 6.03, 50.32], [1.51, 4.13, 50.06], [0.32, 6.03, 47.34], [3.4, 4.12, 47.04], [1.01, 6.02, 44.87], [2.71, 4.13, 44.57], [3.9, 6.01, 41.97], [0.82, 4.12, 41.66], [3.21, 6.02, 39.5], [1.52, 4.11, 39.19], [0.32, 6.03, 36.59], [3.4, 4.12, 36.29], [1.01, 6.02, 34.12], [2.71, 4.13, 33.82], [4.01, 6.1, 31.12], [0.93, 4.11, 30.98], [3.31, 6.02, 28.64], [1.85, 4.16, 28.77], [3.88, 2.23, 52.76], [0.81, 0.33, 52.51], [3.21, 2.23, 50.32], [1.51, 0.33, 50.06], [0.32, 2.23, 47.34], [3.4, 0.32, 47.04], [1.01, 2.22, 44.87], [2.71, 0.33, 44.57], [3.9, 2.21, 41.97], [0.82, 0.32, 41.66], [3.21, 2.22, 39.5], [1.52, 0.31, 39.19], [0.32, 2.23, 36.59], [3.4, 0.32, 36.29], [1.01, 2.22, 34.12], [2.71, 0.33, 33.82], [4.06, 2.08, 31.23], [0.87, 0.3, 30.72], [3.27, 2.21, 28.68], [1.56, 0.77, 27.02]], "relaxed_positions_A": [[4.68, 7.51, 7.72], [3.18, 6.4, 7.89], [1.65, 4.14, 8.69], [4.06, 1.51, 8.46], [0.88, 6.99, 9.28], [2.24, 5.55, 9.68], [2.48, 2.03, 9.93], [3.62, 3.41, 10.51], [0.72, 5.25, 11.11], [3.12, 0.58, 11.02], [1.24, 2.41, 11.57], [0.12, 3.82, 12.18], [4.64, 0.01, 12.34], [3.52, 6.19, 12.89], [1.73, 4.29, 13.44], [4.12, 1.41, 13.52], [1.16, 7.11, 14.01], [2.28, 5.7, 14.56], [2.5, 1.9, 14.78], [3.62, 3.31, 15.33], [0.66, 5.21, 15.83], [3.04, 0.49, 15.9], [1.23, 2.39, 16.4], [0.11, 3.8, 16.95], [4.67, 0.0, 17.17], [3.54, 6.19, 17.72], [1.73, 4.29, 18.21], [4.12, 1.41, 18.29], [1.16, 7.11, 18.79], [2.28, 5.7, 19.34], [2.5, 1.9, 19.56], [3.62, 3.31, 20.1], [0.66, 5.21, 20.6], [3.04, 0.49, 20.68], [1.24, 2.4, 21.21], [0.09, 3.81, 21.73], [4.68, 7.54, 21.96], [3.57, 6.11, 22.44], [1.64, 4.32, 23.05], [4.07, 1.3, 23.17], [1.19, 7.1, 23.56], [2.28, 5.69, 24.18], [2.51, 1.93, 24.24], [3.55, 3.38, 24.78], [0.88, 5.28, 25.59], [2.89, 0.69, 25.65], [1.09, 2.42, 26.1], [0.02, 3.95, 26.69], [3.86, 6.03, 52.75], [0.79, 4.13, 52.5], [3.2, 6.03, 50.31], [1.49, 4.13, 50.05], [0.3, 6.03, 47.33], [3.38, 4.12, 47.03], [1.0, 6.02, 44.86], [2.69, 4.13, 44.56], [3.89, 6.01, 41.96], [0.8, 4.12, 41.65], [3.19, 6.02, 39.49], [1.5, 4.11, 39.18], [0.3, 6.03, 36.58], [3.38, 4.12, 36.28], [1.0, 6.02, 34.11], [2.69, 4.13, 33.81], [3.97, 6.1, 31.1], [0.89, 4.11, 30.97], [3.32, 6.01, 28.6], [1.82, 4.16, 28.75], [3.86, 2.23, 52.75], [0.79, 0.33, 52.5], [3.2, 2.23, 50.31], [1.49, 0.33, 50.05], [0.3, 2.23, 47.33], [3.38, 0.32, 47.03], [1.0, 2.22, 44.86], [2.69, 0.33, 44.56], [3.89, 2.21, 41.96], [0.8, 0.32, 41.65], [3.19, 2.22, 39.49], [1.5, 0.31, 39.18], [0.3, 2.23, 36.58], [3.38, 0.32, 36.28], [1.0, 2.22, 34.11], [2.69, 0.33, 33.81], [4.03, 2.06, 31.23], [0.85, 0.3, 30.7], [3.26, 2.2, 28.66], [1.59, 0.78, 27.03]], "largest_force_eV_per_A": 0.077}, "notes_on_the_results": {"warnings": ["TeO₂'s bare levels, and so the dipole, are those of its partly filled plane, and may be far from a real surface's. So may the line-up, where the crystals hardly bond.", "The joined cell has rearranged, moving an atom of Ge in GeSe by 1.5 Å, and another search could end elsewhere.", "The crystals have begun to react or mix, and the values include that. These atoms have lost at least half of their shortest bonds to their own crystal, and are bonded to the other: 1 Ge of GeSe (from Se to O).", "The calculated cell of GeSe differs in shape from its measured one by over 5%, so the fit and the strains may not be the real crystal's."]}, "run_times": ["structure search with the learned potential PET-MAD and D3 (88 atoms): 174 s on 16 vCPUs (Intel Xeon).", "r²SCAN+rVV10 potentials and edges of a bulk crystal in our DFT code, 2 runs (8 to 12 atoms): 5 to 7 s each on 16 vCPUs (AMD EPYC).", "HSE06 band edges of a bulk crystal in our DFT code, 2 runs (8 to 12 atoms): 10 s each on 16 vCPUs (AMD EPYC).", "r²SCAN+rVV10 relaxation of a slab in our DFT code, 3 runs (40 to 88 atoms): 32 to 199 s each on 16 vCPUs (AMD EPYC).", "r²SCAN+rVV10 single point of a slab in our DFT code, 3 runs (40 to 88 atoms): 38 to 150 s each on 16 vCPUs (AMD EPYC)."]}